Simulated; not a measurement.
{"series": "on several surfaces: SiMe₃(OMe) binds at X–H and loses OMe as MeOH", "what_changes": "the surface", "about": "These values are gathered from the members' own records, and the series may have further members that aren't given here. A pair of members is compared in the methods that have both. The methods disagree on it if two put it in opposite orders, each by more than any stated margin, and it's otherwise too close to tell if one is within that margin. Signs are counted likewise. A percentage is null where the mean size is within the margin. Agreement between methods doesn't show that they're right.", "quantities": [{"quantity": "the barrier from the lowest earlier minimum on the surface to the saddle, in eV", "methods_and_checks": [{"for": ["Si(100)-(2×1), with one H on each dimer atom"], "about": "Plane-wave PAW DFT on slabs in the DFT code, with no zero-point terms. A learned potential proposed the structures, r²SCAN+rVV10 converged them, and any other method is a single point on those. This sort of step hasn't been checked against measurements. Where 17 of our saddles' energies from the gas were set against experiments, mostly for small molecules on silicon and metals, r²SCAN+rVV10 was off by 0.38 eV on average (70% of their mean size), and too low in 16. On the same structures the error was 0.30 eV (55%) in rev-vdW-DF2, 0.28 eV (51%) in RPBE. RPBE has no dispersion term, so can put a state that dispersion binds, as it does a large adsorbed molecule, far too high. The methods' agreement is therefore also counted without it. A value “on a cluster” is a hybrid's on the slab, corrected to the named method on a cluster that is cut from it, and so isn't independent of that hybrid's."}, {"for": ["amorphous SiO₂ with 4.1 OH per nm²", "α-cristobalite SiO₂(101) with 4.9 single silanols per nm²", "β-Si₃N₄(0001) with 6.0 NH₂ and 6.0 NH per nm²"], "about": "Plane-wave PAW DFT on slabs in the DFT code, with no zero-point terms. A learned potential proposed the structures, r²SCAN+rVV10 converged them, and any other method is a single point on those. This sort of step missed our check against measurements. Against 4 measured apparent activation energies, of silanes with silica's OH and of water with Al–CH₃, with zero-point terms added, r²SCAN+rVV10 was off by 0.27 eV on average (31% of their mean size), and too low in 2. On the same structures the error was 0.26 eV (30%) in HSE06-D3(BJ), 0.28 eV (33%) in rev-vdW-DF2, 0.48 eV (56%) in RPBE. Of 5 differences over 0.3 eV between those cases, r²SCAN+rVV10 had the right sign in 3, and was off by 0.45 eV (55%) on average. One reference was measured in supercritical CO₂, and one is our slope through two measured rates. No barrier of a metal precursor, or on a nitride, was checked. As a rough test of energies, one molecule's ligand exchanges in r²SCAN+rVV10 released this share of a whole cycle's measured heat, which includes the film's condensation: 72% for Al₂O₃. RPBE has no dispersion term, so can put a state that dispersion binds, as it does a large adsorbed molecule, far too high. The methods' agreement is therefore also counted without it. A value “on a cluster” is a hybrid's on the slab, corrected to the named method on a cluster that is cut from it, and so isn't independent of that hybrid's."}, {"for": ["hydroxylated monoclinic HfO₂(-111), with 2.3 terminal OH and 2.3 bridging OH per nm²", "hydroxylated α-Al₂O₃(0001), with 15.3 bridging OH per nm²"], "about": "Plane-wave PAW DFT on slabs in the DFT code, with no zero-point terms. A learned potential proposed the structures, r²SCAN+rVV10 converged them, and any other method is a single point on those. This sort of step missed our check against measurements. Against 4 measured apparent activation energies, of silanes with silica's OH and of water with Al–CH₃, with zero-point terms added, r²SCAN+rVV10 was off by 0.27 eV on average (31% of their mean size), and too low in 2. On the same structures the error was 0.26 eV (30%) in HSE06-D3(BJ), 0.28 eV (33%) in rev-vdW-DF2, 0.48 eV (56%) in RPBE. Of 5 differences over 0.3 eV between those cases, r²SCAN+rVV10 had the right sign in 3, and was off by 0.45 eV (55%) on average. One reference was measured in supercritical CO₂, and one is our slope through two measured rates. No barrier of a metal precursor, or on a nitride, was checked. As a rough test of energies, one molecule's ligand exchanges in r²SCAN+rVV10 released this share of a whole cycle's measured heat, which includes the film's condensation: 72% for Al₂O₃. RPBE has no dispersion term, so can put a state that dispersion binds, as it does a large adsorbed molecule, far too high. The methods' agreement is therefore also counted without it."}], "members": [{"member": "Si(100)-(2×1), with one H on each dimer atom", "r²SCAN+rVV10": 1.98, "CCSD(T) on a cluster": 2.11, "HSE06-D3(BJ)": 1.85, "rev-vdW-DF2": 1.88, "RPBE": 2.21, "ωB97M-V": 2.08}, {"member": "amorphous SiO₂ with 4.1 OH per nm²", "note": "It lies at whichever site of one amorphous patch its own search chose, so a difference from another member can be that of their sites.", "r²SCAN+rVV10": 1.44, "CCSD(T) on a cluster": 1.51, "HSE06-D3(BJ)": 1.54, "rev-vdW-DF2": 1.41, "RPBE": 1.34, "ωB97M-V": 1.46}, {"member": "hydroxylated monoclinic HfO₂(-111), with 2.3 terminal OH and 2.3 bridging OH per nm²", "note": "Only a part of the step has a saddle."}, {"member": "hydroxylated α-Al₂O₃(0001), with 15.3 bridging OH per nm²", "note": "Its own record lists a doubt. Its largest rise ends at a product far above its lowest.", "r²SCAN+rVV10": 1.6, "HSE06-D3(BJ)": 1.59, "rev-vdW-DF2": 1.51, "RPBE": 2.03, "ωB97M-V": 1.69}, {"member": "α-cristobalite SiO₂(101) with 4.9 single silanols per nm²", "r²SCAN+rVV10": 1.3, "CCSD(T) on a cluster": 1.33, "HSE06-D3(BJ)": 1.38, "rev-vdW-DF2": 1.3, "RPBE": 1.57, "ωB97M-V": 1.28}, {"member": "β-Si₃N₄(0001) with 6.0 NH₂ and 6.0 NH per nm²", "r²SCAN+rVV10": 1.41, "CCSD(T) on a cluster": 1.54, "HSE06-D3(BJ)": 1.38, "rev-vdW-DF2": 1.37, "RPBE": 2.01, "ωB97M-V": 1.47}], "agreement": {"margin": 0.03, "all methods but CCSD(T) on a cluster and RPBE": {"on_each_member's_sign": {"agree": 5, "disagree": 0}, "on_each_pair's_order": {"agree": 8, "disagree": 0, "too_close_to_tell": 2}}, "all methods": {"on_each_member's_sign": {"agree": 5, "disagree": 0}, "on_each_pair's_order": {"agree": 6, "disagree": 2, "too_close_to_tell": 2}}, "HSE06-D3(BJ) against r²SCAN+rVV10": {"on_each_member's_sign": {"agree": 5, "disagree": 0}, "on_each_pair's_order": {"agree": 8, "disagree": 0, "too_close_to_tell": 2}, "mean_difference": 0.002, "mean_absolute_difference_as_percent_of_the_mean_size": 4.5, "mean_absolute_difference_in_changes_between_members_as_percent_of_their_mean_size": 36.8}, "rev-vdW-DF2 against r²SCAN+rVV10": {"on_each_member's_sign": {"agree": 5, "disagree": 0}, "on_each_pair's_order": {"agree": 9, "disagree": 0, "too_close_to_tell": 1}, "mean_difference": -0.052, "mean_absolute_difference_as_percent_of_the_mean_size": 3.4, "mean_absolute_difference_in_changes_between_members_as_percent_of_their_mean_size": 16.8}, "ωB97M-V against r²SCAN+rVV10": {"on_each_member's_sign": {"agree": 5, "disagree": 0}, "on_each_pair's_order": {"agree": 9, "disagree": 0, "too_close_to_tell": 1}, "mean_difference": 0.05, "mean_absolute_difference_as_percent_of_the_mean_size": 3.8, "mean_absolute_difference_in_changes_between_members_as_percent_of_their_mean_size": 20.0}, "RPBE against r²SCAN+rVV10": {"on_each_member's_sign": {"agree": 5, "disagree": 0}, "on_each_pair's_order": {"agree": 7, "disagree": 1, "too_close_to_tell": 2}, "mean_difference": 0.286, "mean_absolute_difference_as_percent_of_the_mean_size": 21.1, "mean_absolute_difference_in_changes_between_members_as_percent_of_their_mean_size": 103.2}, "CCSD(T) on a cluster against r²SCAN+rVV10": {"on_each_member's_sign": {"agree": 4, "disagree": 0}, "on_each_pair's_order": {"agree": 5, "disagree": 0, "too_close_to_tell": 1}, "mean_difference": 0.09, "mean_absolute_difference_as_percent_of_the_mean_size": 5.9, "mean_absolute_difference_in_changes_between_members_as_percent_of_their_mean_size": 17.4}}}, {"quantity": "the largest rise on the whole way from the reactants to the products, any desorption included, in eV", "methods_and_checks": [{"for": ["Si(100)-(2×1), with one H on each dimer atom"], "about": "Plane-wave PAW DFT on slabs in the DFT code, with no zero-point terms. A learned potential proposed the structures, r²SCAN+rVV10 converged them, and any other method is a single point on those. This sort of step hasn't been checked against measurements. Where 17 of our saddles' energies from the gas were set against experiments, mostly for small molecules on silicon and metals, r²SCAN+rVV10 was off by 0.38 eV on average (70% of their mean size), and too low in 16. On the same structures the error was 0.30 eV (55%) in rev-vdW-DF2, 0.28 eV (51%) in RPBE. RPBE has no dispersion term, so can put a state that dispersion binds, as it does a large adsorbed molecule, far too high. The methods' agreement is therefore also counted without it. A value “on a cluster” is a hybrid's on the slab, corrected to the named method on a cluster that is cut from it, and so isn't independent of that hybrid's."}, {"for": ["amorphous SiO₂ with 4.1 OH per nm²", "α-cristobalite SiO₂(101) with 4.9 single silanols per nm²", "β-Si₃N₄(0001) with 6.0 NH₂ and 6.0 NH per nm²"], "about": "Plane-wave PAW DFT on slabs in the DFT code, with no zero-point terms. A learned potential proposed the structures, r²SCAN+rVV10 converged them, and any other method is a single point on those. This sort of step missed our check against measurements. Against 4 measured apparent activation energies, of silanes with silica's OH and of water with Al–CH₃, with zero-point terms added, r²SCAN+rVV10 was off by 0.27 eV on average (31% of their mean size), and too low in 2. On the same structures the error was 0.26 eV (30%) in HSE06-D3(BJ), 0.28 eV (33%) in rev-vdW-DF2, 0.48 eV (56%) in RPBE. Of 5 differences over 0.3 eV between those cases, r²SCAN+rVV10 had the right sign in 3, and was off by 0.45 eV (55%) on average. One reference was measured in supercritical CO₂, and one is our slope through two measured rates. No barrier of a metal precursor, or on a nitride, was checked. As a rough test of energies, one molecule's ligand exchanges in r²SCAN+rVV10 released this share of a whole cycle's measured heat, which includes the film's condensation: 72% for Al₂O₃. RPBE has no dispersion term, so can put a state that dispersion binds, as it does a large adsorbed molecule, far too high. The methods' agreement is therefore also counted without it. A value “on a cluster” is a hybrid's on the slab, corrected to the named method on a cluster that is cut from it, and so isn't independent of that hybrid's."}, {"for": ["hydroxylated monoclinic HfO₂(-111), with 2.3 terminal OH and 2.3 bridging OH per nm²", "hydroxylated α-Al₂O₃(0001), with 15.3 bridging OH per nm²"], "about": "Plane-wave PAW DFT on slabs in the DFT code, with no zero-point terms. A learned potential proposed the structures, r²SCAN+rVV10 converged them, and any other method is a single point on those. This sort of step missed our check against measurements. Against 4 measured apparent activation energies, of silanes with silica's OH and of water with Al–CH₃, with zero-point terms added, r²SCAN+rVV10 was off by 0.27 eV on average (31% of their mean size), and too low in 2. On the same structures the error was 0.26 eV (30%) in HSE06-D3(BJ), 0.28 eV (33%) in rev-vdW-DF2, 0.48 eV (56%) in RPBE. Of 5 differences over 0.3 eV between those cases, r²SCAN+rVV10 had the right sign in 3, and was off by 0.45 eV (55%) on average. One reference was measured in supercritical CO₂, and one is our slope through two measured rates. No barrier of a metal precursor, or on a nitride, was checked. As a rough test of energies, one molecule's ligand exchanges in r²SCAN+rVV10 released this share of a whole cycle's measured heat, which includes the film's condensation: 72% for Al₂O₃. RPBE has no dispersion term, so can put a state that dispersion binds, as it does a large adsorbed molecule, far too high. The methods' agreement is therefore also counted without it."}], "members": [{"member": "Si(100)-(2×1), with one H on each dimer atom", "r²SCAN+rVV10": 1.98, "CCSD(T) on a cluster": 2.11, "HSE06-D3(BJ)": 1.85, "rev-vdW-DF2": 1.88, "RPBE": 2.51, "ωB97M-V": 2.08}, {"member": "amorphous SiO₂ with 4.1 OH per nm²", "note": "It lies at whichever site of one amorphous patch its own search chose, so a difference from another member can be that of their sites.", "r²SCAN+rVV10": 1.44, "CCSD(T) on a cluster": 1.51, "HSE06-D3(BJ)": 1.54, "rev-vdW-DF2": 1.41, "RPBE": 1.44, "ωB97M-V": 1.46}, {"member": "hydroxylated monoclinic HfO₂(-111), with 2.3 terminal OH and 2.3 bridging OH per nm²", "note": "Its own record lists a doubt. It counts from the gas bound at another site. Its largest rise ends at a product far above its lowest.", "r²SCAN+rVV10": 1.36, "HSE06-D3(BJ)": 1.26, "rev-vdW-DF2": 1.17, "RPBE": 1.45, "ωB97M-V": 1.39}, {"member": "hydroxylated α-Al₂O₃(0001), with 15.3 bridging OH per nm²", "note": "Its own record lists a doubt. Its largest rise ends at a product far above its lowest.", "r²SCAN+rVV10": 2.31, "HSE06-D3(BJ)": 2.24, "rev-vdW-DF2": 2.15, "RPBE": 2.23, "ωB97M-V": 2.25}, {"member": "α-cristobalite SiO₂(101) with 4.9 single silanols per nm²", "r²SCAN+rVV10": 1.3, "CCSD(T) on a cluster": 1.33, "HSE06-D3(BJ)": 1.38, "rev-vdW-DF2": 1.3, "RPBE": 1.57, "ωB97M-V": 1.28}, {"member": "β-Si₃N₄(0001) with 6.0 NH₂ and 6.0 NH per nm²", "r²SCAN+rVV10": 1.41, "CCSD(T) on a cluster": 1.54, "HSE06-D3(BJ)": 1.38, "rev-vdW-DF2": 1.37, "RPBE": 2.22, "ωB97M-V": 1.47}], "agreement": {"margin": 0.03, "all methods but CCSD(T) on a cluster and RPBE": {"on_each_member's_sign": {"agree": 6, "disagree": 0}, "on_each_pair's_order": {"agree": 12, "disagree": 1, "too_close_to_tell": 2}}, "all methods": {"on_each_member's_sign": {"agree": 6, "disagree": 0}, "on_each_pair's_order": {"agree": 8, "disagree": 4, "too_close_to_tell": 3}}, "HSE06-D3(BJ) against r²SCAN+rVV10": {"on_each_member's_sign": {"agree": 6, "disagree": 0}, "on_each_pair's_order": {"agree": 12, "disagree": 1, "too_close_to_tell": 2}, "mean_difference": -0.025, "mean_absolute_difference_as_percent_of_the_mean_size": 5.2, "mean_absolute_difference_in_changes_between_members_as_percent_of_their_mean_size": 24.9}, "rev-vdW-DF2 against r²SCAN+rVV10": {"on_each_member's_sign": {"agree": 6, "disagree": 0}, "on_each_pair's_order": {"agree": 13, "disagree": 1, "too_close_to_tell": 1}, "mean_difference": -0.0867, "mean_absolute_difference_as_percent_of_the_mean_size": 5.3, "mean_absolute_difference_in_changes_between_members_as_percent_of_their_mean_size": 20.2}, "ωB97M-V against r²SCAN+rVV10": {"on_each_member's_sign": {"agree": 6, "disagree": 0}, "on_each_pair's_order": {"agree": 14, "disagree": 0, "too_close_to_tell": 1}, "mean_difference": 0.0217, "mean_absolute_difference_as_percent_of_the_mean_size": 3.0, "mean_absolute_difference_in_changes_between_members_as_percent_of_their_mean_size": 15.1}, "RPBE against r²SCAN+rVV10": {"on_each_member's_sign": {"agree": 6, "disagree": 0}, "on_each_pair's_order": {"agree": 9, "disagree": 3, "too_close_to_tell": 3}, "mean_difference": 0.27, "mean_absolute_difference_as_percent_of_the_mean_size": 18.2, "mean_absolute_difference_in_changes_between_members_as_percent_of_their_mean_size": 89.6}, "CCSD(T) on a cluster against r²SCAN+rVV10": {"on_each_member's_sign": {"agree": 4, "disagree": 0}, "on_each_pair's_order": {"agree": 5, "disagree": 0, "too_close_to_tell": 1}, "mean_difference": 0.09, "mean_absolute_difference_as_percent_of_the_mean_size": 5.9, "mean_absolute_difference_in_changes_between_members_as_percent_of_their_mean_size": 17.4}}}, {"quantity": "the saddle's energy from the gas, in eV", "methods_and_checks": [{"for": ["Si(100)-(2×1), with one H on each dimer atom"], "about": "Plane-wave PAW DFT on slabs in the DFT code, with no zero-point terms. A learned potential proposed the structures, r²SCAN+rVV10 converged them, and any other method is a single point on those. This sort of step hasn't been checked against measurements. Where 17 of our saddles' energies from the gas were set against experiments, mostly for small molecules on silicon and metals, r²SCAN+rVV10 was off by 0.38 eV on average (70% of their mean size), and too low in 16. On the same structures the error was 0.30 eV (55%) in rev-vdW-DF2, 0.28 eV (51%) in RPBE. RPBE has no dispersion term, so can put a state that dispersion binds, as it does a large adsorbed molecule, far too high. The methods' agreement is therefore also counted without it. A value “on a cluster” is a hybrid's on the slab, corrected to the named method on a cluster that is cut from it, and so isn't independent of that hybrid's."}, {"for": ["amorphous SiO₂ with 4.1 OH per nm²", "α-cristobalite SiO₂(101) with 4.9 single silanols per nm²", "β-Si₃N₄(0001) with 6.0 NH₂ and 6.0 NH per nm²"], "about": "Plane-wave PAW DFT on slabs in the DFT code, with no zero-point terms. A learned potential proposed the structures, r²SCAN+rVV10 converged them, and any other method is a single point on those. This sort of step missed our check against measurements. Against 4 measured apparent activation energies, of silanes with silica's OH and of water with Al–CH₃, with zero-point terms added, r²SCAN+rVV10 was off by 0.27 eV on average (31% of their mean size), and too low in 2. On the same structures the error was 0.26 eV (30%) in HSE06-D3(BJ), 0.28 eV (33%) in rev-vdW-DF2, 0.48 eV (56%) in RPBE. Of 5 differences over 0.3 eV between those cases, r²SCAN+rVV10 had the right sign in 3, and was off by 0.45 eV (55%) on average. One reference was measured in supercritical CO₂, and one is our slope through two measured rates. No barrier of a metal precursor, or on a nitride, was checked. As a rough test of energies, one molecule's ligand exchanges in r²SCAN+rVV10 released this share of a whole cycle's measured heat, which includes the film's condensation: 72% for Al₂O₃. RPBE has no dispersion term, so can put a state that dispersion binds, as it does a large adsorbed molecule, far too high. The methods' agreement is therefore also counted without it. A value “on a cluster” is a hybrid's on the slab, corrected to the named method on a cluster that is cut from it, and so isn't independent of that hybrid's."}, {"for": ["hydroxylated monoclinic HfO₂(-111), with 2.3 terminal OH and 2.3 bridging OH per nm²", "hydroxylated α-Al₂O₃(0001), with 15.3 bridging OH per nm²"], "about": "Plane-wave PAW DFT on slabs in the DFT code, with no zero-point terms. A learned potential proposed the structures, r²SCAN+rVV10 converged them, and any other method is a single point on those. This sort of step missed our check against measurements. Against 4 measured apparent activation energies, of silanes with silica's OH and of water with Al–CH₃, with zero-point terms added, r²SCAN+rVV10 was off by 0.27 eV on average (31% of their mean size), and too low in 2. On the same structures the error was 0.26 eV (30%) in HSE06-D3(BJ), 0.28 eV (33%) in rev-vdW-DF2, 0.48 eV (56%) in RPBE. Of 5 differences over 0.3 eV between those cases, r²SCAN+rVV10 had the right sign in 3, and was off by 0.45 eV (55%) on average. One reference was measured in supercritical CO₂, and one is our slope through two measured rates. No barrier of a metal precursor, or on a nitride, was checked. As a rough test of energies, one molecule's ligand exchanges in r²SCAN+rVV10 released this share of a whole cycle's measured heat, which includes the film's condensation: 72% for Al₂O₃. RPBE has no dispersion term, so can put a state that dispersion binds, as it does a large adsorbed molecule, far too high. The methods' agreement is therefore also counted without it."}], "members": [{"member": "Si(100)-(2×1), with one H on each dimer atom", "r²SCAN+rVV10": 1.64, "CCSD(T) on a cluster": 1.69, "HSE06-D3(BJ)": 1.4, "rev-vdW-DF2": 1.53, "RPBE": 2.51, "ωB97M-V": 1.65}, {"member": "amorphous SiO₂ with 4.1 OH per nm²", "note": "It lies at whichever site of one amorphous patch its own search chose, so a difference from another member can be that of their sites.", "r²SCAN+rVV10": 0.4, "CCSD(T) on a cluster": 0.42, "HSE06-D3(BJ)": 0.41, "rev-vdW-DF2": 0.43, "RPBE": 1.44, "ωB97M-V": 0.37}, {"member": "hydroxylated monoclinic HfO₂(-111), with 2.3 terminal OH and 2.3 bridging OH per nm²", "note": "Only a part of the step has a saddle."}, {"member": "hydroxylated α-Al₂O₃(0001), with 15.3 bridging OH per nm²", "note": "Its own record lists a doubt. Its largest rise ends at a product far above its lowest.", "r²SCAN+rVV10": 0.88, "HSE06-D3(BJ)": 0.79, "rev-vdW-DF2": 0.85, "RPBE": 2.23, "ωB97M-V": 0.93}, {"member": "α-cristobalite SiO₂(101) with 4.9 single silanols per nm²", "r²SCAN+rVV10": 0.47, "CCSD(T) on a cluster": 0.49, "HSE06-D3(BJ)": 0.49, "rev-vdW-DF2": 0.52, "RPBE": 1.54, "ωB97M-V": 0.45}, {"member": "β-Si₃N₄(0001) with 6.0 NH₂ and 6.0 NH per nm²", "r²SCAN+rVV10": 0.92, "CCSD(T) on a cluster": 1.02, "HSE06-D3(BJ)": 0.84, "rev-vdW-DF2": 0.93, "RPBE": 2.22, "ωB97M-V": 0.96}], "agreement": {"margin": 0.03, "all methods but CCSD(T) on a cluster and RPBE": {"on_each_member's_sign": {"agree": 5, "disagree": 0}, "on_each_pair's_order": {"agree": 9, "disagree": 0, "too_close_to_tell": 1}}, "all methods": {"on_each_member's_sign": {"agree": 5, "disagree": 0}, "on_each_pair's_order": {"agree": 9, "disagree": 0, "too_close_to_tell": 1}}, "HSE06-D3(BJ) against r²SCAN+rVV10": {"on_each_member's_sign": {"agree": 5, "disagree": 0}, "on_each_pair's_order": {"agree": 10, "disagree": 0}, "mean_difference": -0.076, "mean_absolute_difference_as_percent_of_the_mean_size": 10.2, "mean_absolute_difference_in_changes_between_members_as_percent_of_their_mean_size": 21.2}, "rev-vdW-DF2 against r²SCAN+rVV10": {"on_each_member's_sign": {"agree": 5, "disagree": 0}, "on_each_pair's_order": {"agree": 10, "disagree": 0}, "mean_difference": -0.01, "mean_absolute_difference_as_percent_of_the_mean_size": 5.3, "mean_absolute_difference_in_changes_between_members_as_percent_of_their_mean_size": 13.0}, "ωB97M-V against r²SCAN+rVV10": {"on_each_member's_sign": {"agree": 5, "disagree": 0}, "on_each_pair's_order": {"agree": 9, "disagree": 0, "too_close_to_tell": 1}, "mean_difference": 0.01, "mean_absolute_difference_as_percent_of_the_mean_size": 3.5, "mean_absolute_difference_in_changes_between_members_as_percent_of_their_mean_size": 7.5}, "RPBE against r²SCAN+rVV10": {"on_each_member's_sign": {"agree": 5, "disagree": 0}, "on_each_pair's_order": {"agree": 9, "disagree": 0, "too_close_to_tell": 1}, "mean_difference": 1.13, "mean_absolute_difference_as_percent_of_the_mean_size": 130.6, "mean_absolute_difference_in_changes_between_members_as_percent_of_their_mean_size": 41.6}, "CCSD(T) on a cluster against r²SCAN+rVV10": {"on_each_member's_sign": {"agree": 4, "disagree": 0}, "on_each_pair's_order": {"agree": 6, "disagree": 0}, "mean_difference": 0.0475, "mean_absolute_difference_as_percent_of_the_mean_size": 5.5, "mean_absolute_difference_in_changes_between_members_as_percent_of_their_mean_size": 6.5}}}, {"quantity": "the adsorption energy, in eV", "methods_and_checks": [{"for": ["Si(100)-(2×1), with one H on each dimer atom"], "about": "Plane-wave PAW DFT on slabs in the DFT code, with no zero-point terms. A learned potential proposed the structures, r²SCAN+rVV10 converged them, and any other method is a single point on those. This sort of step hasn't been checked against measurements. Where 17 of our saddles' energies from the gas were set against experiments, mostly for small molecules on silicon and metals, r²SCAN+rVV10 was off by 0.38 eV on average (70% of their mean size), and too low in 16. On the same structures the error was 0.30 eV (55%) in rev-vdW-DF2, 0.28 eV (51%) in RPBE. RPBE has no dispersion term, so can put a state that dispersion binds, as it does a large adsorbed molecule, far too high. The methods' agreement is therefore also counted without it. A value “on a cluster” is a hybrid's on the slab, corrected to the named method on a cluster that is cut from it, and so isn't independent of that hybrid's."}, {"for": ["amorphous SiO₂ with 4.1 OH per nm²", "α-cristobalite SiO₂(101) with 4.9 single silanols per nm²", "β-Si₃N₄(0001) with 6.0 NH₂ and 6.0 NH per nm²"], "about": "Plane-wave PAW DFT on slabs in the DFT code, with no zero-point terms. A learned potential proposed the structures, r²SCAN+rVV10 converged them, and any other method is a single point on those. This sort of step missed our check against measurements. Against 4 measured apparent activation energies, of silanes with silica's OH and of water with Al–CH₃, with zero-point terms added, r²SCAN+rVV10 was off by 0.27 eV on average (31% of their mean size), and too low in 2. On the same structures the error was 0.26 eV (30%) in HSE06-D3(BJ), 0.28 eV (33%) in rev-vdW-DF2, 0.48 eV (56%) in RPBE. Of 5 differences over 0.3 eV between those cases, r²SCAN+rVV10 had the right sign in 3, and was off by 0.45 eV (55%) on average. One reference was measured in supercritical CO₂, and one is our slope through two measured rates. No barrier of a metal precursor, or on a nitride, was checked. As a rough test of energies, one molecule's ligand exchanges in r²SCAN+rVV10 released this share of a whole cycle's measured heat, which includes the film's condensation: 72% for Al₂O₃. RPBE has no dispersion term, so can put a state that dispersion binds, as it does a large adsorbed molecule, far too high. The methods' agreement is therefore also counted without it. A value “on a cluster” is a hybrid's on the slab, corrected to the named method on a cluster that is cut from it, and so isn't independent of that hybrid's."}, {"for": ["hydroxylated monoclinic HfO₂(-111), with 2.3 terminal OH and 2.3 bridging OH per nm²", "hydroxylated α-Al₂O₃(0001), with 15.3 bridging OH per nm²"], "about": "Plane-wave PAW DFT on slabs in the DFT code, with no zero-point terms. A learned potential proposed the structures, r²SCAN+rVV10 converged them, and any other method is a single point on those. This sort of step missed our check against measurements. Against 4 measured apparent activation energies, of silanes with silica's OH and of water with Al–CH₃, with zero-point terms added, r²SCAN+rVV10 was off by 0.27 eV on average (31% of their mean size), and too low in 2. On the same structures the error was 0.26 eV (30%) in HSE06-D3(BJ), 0.28 eV (33%) in rev-vdW-DF2, 0.48 eV (56%) in RPBE. Of 5 differences over 0.3 eV between those cases, r²SCAN+rVV10 had the right sign in 3, and was off by 0.45 eV (55%) on average. One reference was measured in supercritical CO₂, and one is our slope through two measured rates. No barrier of a metal precursor, or on a nitride, was checked. As a rough test of energies, one molecule's ligand exchanges in r²SCAN+rVV10 released this share of a whole cycle's measured heat, which includes the film's condensation: 72% for Al₂O₃. RPBE has no dispersion term, so can put a state that dispersion binds, as it does a large adsorbed molecule, far too high. The methods' agreement is therefore also counted without it."}], "members": [{"member": "Si(100)-(2×1), with one H on each dimer atom", "r²SCAN+rVV10": -0.34, "CCSD(T) on a cluster": -0.42, "HSE06-D3(BJ)": -0.45, "rev-vdW-DF2": -0.35, "RPBE": 0.3, "ωB97M-V": -0.43}, {"member": "amorphous SiO₂ with 4.1 OH per nm²", "note": "It lies at whichever site of one amorphous patch its own search chose, so a difference from another member can be that of their sites.", "r²SCAN+rVV10": -1.04, "CCSD(T) on a cluster": -1.09, "HSE06-D3(BJ)": -1.13, "rev-vdW-DF2": -0.98, "RPBE": 0.09, "ωB97M-V": -1.09}, {"member": "hydroxylated monoclinic HfO₂(-111), with 2.3 terminal OH and 2.3 bridging OH per nm²", "note": "Its own record lists a doubt. Its largest rise ends at a product far above its lowest.", "r²SCAN+rVV10": -1.37, "HSE06-D3(BJ)": -1.41, "rev-vdW-DF2": -1.1, "RPBE": 0.31, "ωB97M-V": -1.46}, {"member": "hydroxylated α-Al₂O₃(0001), with 15.3 bridging OH per nm²", "note": "Its own record lists a doubt. Its largest rise ends at a product far above its lowest.", "r²SCAN+rVV10": -0.73, "HSE06-D3(BJ)": -0.8, "rev-vdW-DF2": -0.65, "RPBE": 0.2, "ωB97M-V": -0.77}, {"member": "α-cristobalite SiO₂(101) with 4.9 single silanols per nm²", "r²SCAN+rVV10": -0.83, "CCSD(T) on a cluster": -0.84, "HSE06-D3(BJ)": -0.9, "rev-vdW-DF2": -0.79, "RPBE": -0.03, "ωB97M-V": -0.84}, {"member": "β-Si₃N₄(0001) with 6.0 NH₂ and 6.0 NH per nm²", "r²SCAN+rVV10": -0.49, "CCSD(T) on a cluster": -0.52, "HSE06-D3(BJ)": -0.54, "rev-vdW-DF2": -0.43, "RPBE": 0.22, "ωB97M-V": -0.51}], "agreement": {"margin": 0.03, "all methods but CCSD(T) on a cluster and RPBE": {"on_each_member's_sign": {"agree": 6, "disagree": 0}, "on_each_pair's_order": {"agree": 15, "disagree": 0}}, "all methods": {"on_each_member's_sign": {"agree": 0, "disagree": 5, "too_close_to_tell": 1}, "on_each_pair's_order": {"agree": 8, "disagree": 5, "too_close_to_tell": 2}}, "HSE06-D3(BJ) against r²SCAN+rVV10": {"on_each_member's_sign": {"agree": 6, "disagree": 0}, "on_each_pair's_order": {"agree": 15, "disagree": 0}, "mean_difference": -0.0717, "mean_absolute_difference_as_percent_of_the_mean_size": 9.0, "mean_absolute_difference_in_changes_between_members_as_percent_of_their_mean_size": 6.8}, "rev-vdW-DF2 against r²SCAN+rVV10": {"on_each_member's_sign": {"agree": 6, "disagree": 0}, "on_each_pair's_order": {"agree": 15, "disagree": 0}, "mean_difference": 0.0833, "mean_absolute_difference_as_percent_of_the_mean_size": 10.8, "mean_absolute_difference_in_changes_between_members_as_percent_of_their_mean_size": 22.0}, "ωB97M-V against r²SCAN+rVV10": {"on_each_member's_sign": {"agree": 6, "disagree": 0}, "on_each_pair's_order": {"agree": 15, "disagree": 0}, "mean_difference": -0.05, "mean_absolute_difference_as_percent_of_the_mean_size": 6.2, "mean_absolute_difference_in_changes_between_members_as_percent_of_their_mean_size": 9.0}, "RPBE against r²SCAN+rVV10": {"on_each_member's_sign": {"agree": 0, "disagree": 5, "too_close_to_tell": 1}, "on_each_pair's_order": {"agree": 8, "disagree": 5, "too_close_to_tell": 2}, "mean_difference": 0.982, "mean_absolute_difference_as_percent_of_the_mean_size": 122.7, "mean_absolute_difference_in_changes_between_members_as_percent_of_their_mean_size": 95.5}, "CCSD(T) on a cluster against r²SCAN+rVV10": {"on_each_member's_sign": {"agree": 4, "disagree": 0}, "on_each_pair's_order": {"agree": 6, "disagree": 0}, "mean_difference": -0.0425, "mean_absolute_difference_as_percent_of_the_mean_size": 6.3, "mean_absolute_difference_in_changes_between_members_as_percent_of_their_mean_size": 9.4}}}, {"quantity": "the reaction energy, in eV", "methods_and_checks": [{"for": ["Si(100)-(2×1), with one H on each dimer atom"], "about": "Plane-wave PAW DFT on slabs in the DFT code, with no zero-point terms. A learned potential proposed the structures, r²SCAN+rVV10 converged them, and any other method is a single point on those. This sort of step hasn't been checked against measurements. Where 17 of our saddles' energies from the gas were set against experiments, mostly for small molecules on silicon and metals, r²SCAN+rVV10 was off by 0.38 eV on average (70% of their mean size), and too low in 16. On the same structures the error was 0.30 eV (55%) in rev-vdW-DF2, 0.28 eV (51%) in RPBE. RPBE has no dispersion term, so can put a state that dispersion binds, as it does a large adsorbed molecule, far too high. The methods' agreement is therefore also counted without it. A value “on a cluster” is a hybrid's on the slab, corrected to the named method on a cluster that is cut from it, and so isn't independent of that hybrid's."}, {"for": ["amorphous SiO₂ with 4.1 OH per nm²", "α-cristobalite SiO₂(101) with 4.9 single silanols per nm²", "β-Si₃N₄(0001) with 6.0 NH₂ and 6.0 NH per nm²"], "about": "Plane-wave PAW DFT on slabs in the DFT code, with no zero-point terms. A learned potential proposed the structures, r²SCAN+rVV10 converged them, and any other method is a single point on those. This sort of step missed our check against measurements. Against 4 measured apparent activation energies, of silanes with silica's OH and of water with Al–CH₃, with zero-point terms added, r²SCAN+rVV10 was off by 0.27 eV on average (31% of their mean size), and too low in 2. On the same structures the error was 0.26 eV (30%) in HSE06-D3(BJ), 0.28 eV (33%) in rev-vdW-DF2, 0.48 eV (56%) in RPBE. Of 5 differences over 0.3 eV between those cases, r²SCAN+rVV10 had the right sign in 3, and was off by 0.45 eV (55%) on average. One reference was measured in supercritical CO₂, and one is our slope through two measured rates. No barrier of a metal precursor, or on a nitride, was checked. As a rough test of energies, one molecule's ligand exchanges in r²SCAN+rVV10 released this share of a whole cycle's measured heat, which includes the film's condensation: 72% for Al₂O₃. RPBE has no dispersion term, so can put a state that dispersion binds, as it does a large adsorbed molecule, far too high. The methods' agreement is therefore also counted without it. A value “on a cluster” is a hybrid's on the slab, corrected to the named method on a cluster that is cut from it, and so isn't independent of that hybrid's."}, {"for": ["hydroxylated monoclinic HfO₂(-111), with 2.3 terminal OH and 2.3 bridging OH per nm²", "hydroxylated α-Al₂O₃(0001), with 15.3 bridging OH per nm²"], "about": "Plane-wave PAW DFT on slabs in the DFT code, with no zero-point terms. A learned potential proposed the structures, r²SCAN+rVV10 converged them, and any other method is a single point on those. This sort of step missed our check against measurements. Against 4 measured apparent activation energies, of silanes with silica's OH and of water with Al–CH₃, with zero-point terms added, r²SCAN+rVV10 was off by 0.27 eV on average (31% of their mean size), and too low in 2. On the same structures the error was 0.26 eV (30%) in HSE06-D3(BJ), 0.28 eV (33%) in rev-vdW-DF2, 0.48 eV (56%) in RPBE. Of 5 differences over 0.3 eV between those cases, r²SCAN+rVV10 had the right sign in 3, and was off by 0.45 eV (55%) on average. One reference was measured in supercritical CO₂, and one is our slope through two measured rates. No barrier of a metal precursor, or on a nitride, was checked. As a rough test of energies, one molecule's ligand exchanges in r²SCAN+rVV10 released this share of a whole cycle's measured heat, which includes the film's condensation: 72% for Al₂O₃. RPBE has no dispersion term, so can put a state that dispersion binds, as it does a large adsorbed molecule, far too high. The methods' agreement is therefore also counted without it."}], "members": [{"member": "Si(100)-(2×1), with one H on each dimer atom", "r²SCAN+rVV10": 0.67, "CCSD(T) on a cluster": 0.6, "HSE06-D3(BJ)": 0.35, "rev-vdW-DF2": 0.57, "RPBE": 0.95, "ωB97M-V": 0.64}, {"member": "amorphous SiO₂ with 4.1 OH per nm²", "note": "It lies at whichever site of one amorphous patch its own search chose, so a difference from another member can be that of their sites.", "r²SCAN+rVV10": -0.46, "CCSD(T) on a cluster": -0.51, "HSE06-D3(BJ)": -0.58, "rev-vdW-DF2": -0.43, "RPBE": -0.05, "ωB97M-V": -0.5}, {"member": "hydroxylated monoclinic HfO₂(-111), with 2.3 terminal OH and 2.3 bridging OH per nm²", "note": "Its own record lists a doubt. Its largest rise ends at a product far above its lowest.", "r²SCAN+rVV10": -0.54, "HSE06-D3(BJ)": -0.7, "rev-vdW-DF2": -0.43, "RPBE": 0.22, "ωB97M-V": -0.64}, {"member": "hydroxylated α-Al₂O₃(0001), with 15.3 bridging OH per nm²", "note": "Its own record lists a doubt. Its largest rise ends at a product far above its lowest.", "r²SCAN+rVV10": -0.04, "HSE06-D3(BJ)": -0.19, "rev-vdW-DF2": 0.02, "RPBE": 0.81, "ωB97M-V": -0.13}, {"member": "α-cristobalite SiO₂(101) with 4.9 single silanols per nm²", "r²SCAN+rVV10": -0.44, "CCSD(T) on a cluster": -0.49, "HSE06-D3(BJ)": -0.57, "rev-vdW-DF2": -0.4, "RPBE": -0.04, "ωB97M-V": -0.48}, {"member": "β-Si₃N₄(0001) with 6.0 NH₂ and 6.0 NH per nm²", "r²SCAN+rVV10": 0.2, "CCSD(T) on a cluster": 0.14, "HSE06-D3(BJ)": -0.01, "rev-vdW-DF2": 0.2, "RPBE": 0.71, "ωB97M-V": 0.15}], "agreement": {"margin": 0.03, "all methods but CCSD(T) on a cluster and RPBE": {"on_each_member's_sign": {"agree": 4, "disagree": 0, "too_close_to_tell": 2}, "on_each_pair's_order": {"agree": 12, "disagree": 0, "too_close_to_tell": 3}}, "all methods": {"on_each_member's_sign": {"agree": 3, "disagree": 2, "too_close_to_tell": 1}, "on_each_pair's_order": {"agree": 11, "disagree": 3, "too_close_to_tell": 1}}, "HSE06-D3(BJ) against r²SCAN+rVV10": {"on_each_member's_sign": {"agree": 5, "disagree": 0, "too_close_to_tell": 1}, "on_each_pair's_order": {"agree": 14, "disagree": 0, "too_close_to_tell": 1}, "mean_difference": -0.182, "mean_absolute_difference_as_percent_of_the_mean_size": 46.4, "mean_absolute_difference_in_changes_between_members_as_percent_of_their_mean_size": 14.8}, "rev-vdW-DF2 against r²SCAN+rVV10": {"on_each_member's_sign": {"agree": 5, "disagree": 0, "too_close_to_tell": 1}, "on_each_pair's_order": {"agree": 12, "disagree": 0, "too_close_to_tell": 3}, "mean_difference": 0.0233, "mean_absolute_difference_as_percent_of_the_mean_size": 14.5, "mean_absolute_difference_in_changes_between_members_as_percent_of_their_mean_size": 14.7}, "ωB97M-V against r²SCAN+rVV10": {"on_each_member's_sign": {"agree": 6, "disagree": 0}, "on_each_pair's_order": {"agree": 14, "disagree": 0, "too_close_to_tell": 1}, "mean_difference": -0.0583, "mean_absolute_difference_as_percent_of_the_mean_size": 14.9, "mean_absolute_difference_in_changes_between_members_as_percent_of_their_mean_size": 6.0}, "RPBE against r²SCAN+rVV10": {"on_each_member's_sign": {"agree": 4, "disagree": 2}, "on_each_pair's_order": {"agree": 11, "disagree": 3, "too_close_to_tell": 1}, "mean_difference": 0.535, "mean_absolute_difference_as_percent_of_the_mean_size": 136.6, "mean_absolute_difference_in_changes_between_members_as_percent_of_their_mean_size": 47.8}, "CCSD(T) on a cluster against r²SCAN+rVV10": {"on_each_member's_sign": {"agree": 4, "disagree": 0}, "on_each_pair's_order": {"agree": 5, "disagree": 0, "too_close_to_tell": 1}, "mean_difference": -0.0575, "mean_absolute_difference_as_percent_of_the_mean_size": 13.0, "mean_absolute_difference_in_changes_between_members_as_percent_of_their_mean_size": 1.7}}}]}